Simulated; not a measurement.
{"material": "amorphous Mg₀.₇Si₀.₃O₁.₃ on Si", "family": "amorphous insulators on silicon, germanium and other cubic channels", "design": {"channel": "Si", "host": "Mg", "guest": "Si", "share": 0.3, "nitrogen": 0}, "what": "one periodic stack of amorphous Mg₀.₇Si₀.₃O₁.₃ and Si(001), with two interfaces", "formula": "Mg42O94Si106", "method": "A stack is periodic, with two abrupt interfaces on Si(001), and has no native oxide, interlayer, hydrogen or fixed charge. The insulator has just enough extra anions to take the electrons of the faces' cut bonds. The insulator was melted and quenched between the faces by the learned potential PET-MAD, with every mass set to 25 u, under restraints that keep the channel whole, its back bonds free of anions, the anions apart and the film unpolarised. Then r²SCAN relaxed it for up to about eight steps at one k-point, with the channel's inner planes held, and lined up the two sides by the potentials at their atoms. The insulator's edges are medians over 6 cells of the glass alone, which PET-MAD quenched and r²SCAN relaxed. They are from PBE0 with 1/ε∞ of exact exchange, in one snapshot of PET-MAD's zero-point and 300 K vibrations. The channel's edges are HSE06's at r²SCAN's lattice, with the valence edge raised as spin–orbit coupling raises r²SCAN's. The code is our DFT code, but for the channel's lattice and spin–orbit shift and the glass's ε∞, which are VASP's.", "check_against_measurements": {"summary": "This method failed its check, against internal photoemission from one group on 12 channels and photoemission from seven groups on silicon. Between channels, a change in the insulator's conduction edge over the channel's valence edge was 0.68 eV off (root mean square), where 0.5 was allowed and predicting no change gives 0.70. A change of insulator was 0.69 eV off for electrons, against 0.64, and 0.87 for holes, against 0.92. Without silica, both were about twice as far off as predicting no change. Against internal photoemission, the conduction edges of insulators other than silica lay 0.5 eV too low on silicon, on average, and 0.5 eV too high on germanium. Barriers for holes were 0.7 eV too high on average, and Al₂O₃'s and HfO₂'s on silicon 0.9 to 2.3 eV too high. Nine of the alloy channels weren't compared, SiGe among them. The channel's gap, which the barrier for electrons subtracts, is unchecked, as are the density, the permittivity and the bonds.", "properties": {}}, "caveats": ["The potential feels no long-range field, and it sets where the ions near the interface end up, and so the interface's dipole. Melting eight pairs again in r²SCAN moved their mean barriers by up to 0.7 eV, and the standard errors leave that out.", "A stack has a gap if r²SCAN gives it over 0.3 eV at its one k-point. The others are averaged in, and the mean is unsound if they are the majority.", "By our own rule, a cell is partly crystallised if its cations' strongest Bragg peak is over half a perfect crystal's. Glassy ones have 0.15 to 0.4 of it, and some lie between.", "The hybrid's gaps of these glasses can miss those of real films by about 2 eV either way. Silica's is 9.9 eV against a measured 8.9 (Afanas'ev and Stesmans, 2000)."], "against_photoemission": "This very pair wasn't compared. In the check's MgO on Si, the insulator's conduction edge over the channel's valence edge is 0.80 eV below one group's measured value, and the barrier for holes is 0.31 eV above what follows from that group's gap of the insulator. This design may miss by another amount.", "this_stack": {"electron_barrier_ev": 1.35, "hole_barrier_ev": 4.559, "r2scan_gap_at_one_k_point_ev": 1.116}, "mean_of_all_stacks": {"electron_barrier_ev": 1.453, "hole_barrier_ev": 4.456, "percent_with_a_gap": 90.0}, "partly_crystallised": false, "strongest_bragg_peak_of_the_cations": 0.163, "mean_atom_of_the_channel_faces": {"bonds_to_insulator_anions": 2.0, "bonds_to_insulator_cations": 0.062, "bonds_along_the_face": 0.0, "share_with_under_four_bonds": 0.0}, "largest_force_left_ev_angstrom": 0.133, "quench_ps": 13.8, "structure_from_learned_potential": {"lattice_angstrom": [[10.88, 0.0, 0.0], [0.0, 10.88, 0.0], [0.0, 0.0, 32.442]], "sites_fractional": [["Si", 0.0055, 0.0356, 0.4196], ["Si", 0.2118, 0.2415, 0.424], ["Si", 0.9926, 0.4924, 0.418], ["Si", 0.264, 0.784, 0.4245], ["Si", 0.4846, 0.9797, 0.4219], ["Si", 0.7845, 0.285, 0.4215], ["Si", 0.5382, 0.5159, 0.4221], ["Si", 0.7443, 0.7221, 0.4159], ["Si", 0.1256, 0.3778, 0.3759], ["Si", 0.3733, 0.1328, 0.3842], ["Si", 0.1225, 0.8854, 0.3805], ["Si", 0.3746, 0.6259, 0.3848], ["Si", 0.6359, 0.3795, 0.3776], ["Si", 0.8743, 0.1386, 0.3757], ["Si", 0.6299, 0.8754, 0.3795], ["Si", 0.8818, 0.6223, 0.3737], ["Si", 0.0023, 0.2546, 0.3337], ["Si", 0.2521, 0.0064, 0.3377], ["Si", 0.0052, 0.7571, 0.3359], ["Si", 0.2565, 0.5043, 0.3374], ["Si", 0.5003, 0.2517, 0.3386], ["Si", 0.7509, 0.0025, 0.3366], ["Si", 0.4994, 0.7484, 0.338], ["Si", 0.7534, 0.5004, 0.3333], ["Si", 0.125, 0.125, 0.2934], ["Si", 0.375, 0.375, 0.2934], ["Si", 0.125, 0.625, 0.2934], ["Si", 0.375, 0.875, 0.2934], ["Si", 0.625, 0.125, 0.2934], ["Si", 0.875, 0.375, 0.2934], ["Si", 0.625, 0.625, 0.2934], ["Si", 0.875, 0.875, 0.2934], ["Si", 0.0, 0.0, 0.2515], ["Si", 0.25, 0.25, 0.2515], ["Si", 0.0, 0.5, 0.2515], ["Si", 0.25, 0.75, 0.2515], ["Si", 0.5, 0.0, 0.2515], ["Si", 0.75, 0.25, 0.2515], ["Si", 0.5, 0.5, 0.2515], ["Si", 0.75, 0.75, 0.2515], ["Si", 0.125, 0.375, 0.2096], ["Si", 0.375, 0.125, 0.2096], ["Si", 0.125, 0.875, 0.2096], ["Si", 0.375, 0.625, 0.2096], ["Si", 0.625, 0.375, 0.2096], ["Si", 0.875, 0.125, 0.2096], ["Si", 0.625, 0.875, 0.2096], ["Si", 0.875, 0.625, 0.2096], ["Si", 0.0, 0.25, 0.1677], ["Si", 0.25, 0.0, 0.1677], ["Si", 0.0, 0.75, 0.1677], ["Si", 0.25, 0.5, 0.1677], ["Si", 0.5, 0.25, 0.1677], ["Si", 0.75, 0.0, 0.1677], ["Si", 0.5, 0.75, 0.1677], ["Si", 0.75, 0.5, 0.1677], ["Si", 0.125, 0.125, 0.1258], ["Si", 0.375, 0.375, 0.1258], ["Si", 0.125, 0.625, 0.1258], ["Si", 0.375, 0.875, 0.1258], ["Si", 0.625, 0.125, 0.1258], ["Si", 0.875, 0.375, 0.1258], ["Si", 0.625, 0.625, 0.1258], ["Si", 0.875, 0.875, 0.1258], ["Si", 0.002, 0.9993, 0.0821], ["Si", 0.2469, 0.2496, 0.0847], ["Si", 0.0007, 0.5003, 0.0836], ["Si", 0.2482, 0.7461, 0.0829], ["Si", 0.5026, 0.9977, 0.0842], ["Si", 0.7509, 0.2473, 0.0821], ["Si", 0.5006, 0.5014, 0.0827], ["Si", 0.7503, 0.7447, 0.0847], ["Si", 0.1216, 0.371, 0.0418], ["Si", 0.3711, 0.1214, 0.045], ["Si", 0.1214, 0.8655, 0.0399], ["Si", 0.3705, 0.6199, 0.0393], ["Si", 0.6217, 0.3725, 0.0407], ["Si", 0.8781, 0.1232, 0.0384], ["Si", 0.6242, 0.8642, 0.0429], ["Si", 0.8693, 0.6185, 0.0418], ["Si", 0.9769, 0.277, 0.9961], ["Si", 0.2641, 0.9836, 0.0029], ["Si", 0.9747, 0.7543, 0.9982], ["Si", 0.2685, 0.4665, 0.9995], ["Si", 0.4783, 0.2572, 0.0026], ["Si", 0.7707, 0.9659, 0.0033], ["Si", 0.4716, 0.7706, 0.9999], ["Si", 0.7604, 0.4804, 0.998], ["O", 0.6624, 0.3966, 0.7102], ["Si", 0.1392, 0.7285, 0.7363], ["Si", 0.5986, 0.9862, 0.5119], ["O", 0.5254, 0.6355, 0.5436], ["Mg", 0.5108, 0.1432, 0.8055], ["Mg", 0.5013, 0.2989, 0.9107], ["Mg", 0.1617, 0.9386, 0.9159], ["O", 0.2019, 0.6902, 0.6295], ["Mg", 0.4598, 0.3684, 0.5828], ["Si", 0.3732, 0.6121, 0.5508], ["O", 0.5289, 0.433, 0.4639], ["O", 0.6771, 0.7964, 0.8191], ["O", 0.0142, 0.4457, 0.8098], ["O", 0.5341, 0.2013, 0.9607], ["O", 0.8188, 0.7398, 0.4585], ["O", 0.7565, 0.6116, 0.542], ["O", 0.3209, 0.2228, 0.8178], ["O", 0.3592, 0.4815, 0.8067], ["O", 0.3324, 0.2415, 0.9027], ["Si", 0.4246, 0.7295, 0.7205], ["O", 0.9067, 0.4221, 0.7123], ["O", 0.1129, 0.1326, 0.436], ["Mg", 0.1151, 0.5453, 0.6045], ["Mg", 0.9759, 0.7982, 0.8034], ["O", 0.3315, 0.1824, 0.6762], ["Si", 0.6838, 0.138, 0.8644], ["Mg", 0.9189, 0.6191, 0.564], ["Si", 0.6424, 0.556, 0.5676], ["O", 0.7417, 0.6078, 0.6964], ["Mg", 0.031, 0.3686, 0.7546], ["O", 0.3267, 0.7511, 0.5649], ["O", 0.2113, 0.3717, 0.7425], ["Mg", 0.5649, 0.0483, 0.93], ["O", 0.0299, 0.2542, 0.9498], ["O", 0.2088, 0.4886, 0.9542], ["O", 0.4724, 0.7267, 0.8721], ["O", 0.2035, 0.0367, 0.7343], ["O", 0.0648, 0.8114, 0.7019], ["O", 0.915, 0.0083, 0.4584], ["Si", 0.0569, 0.4735, 0.8576], ["O", 0.0712, 0.538, 0.5463], ["Mg", 0.3624, 0.3277, 0.7716], ["O", 0.9517, 0.0145, 0.7257], ["Mg", 0.6742, 0.6989, 0.4968], ["O", 0.3803, 0.8881, 0.993], ["O", 0.1466, 0.3593, 0.8703], ["O", 0.8889, 0.3901, 0.4312], ["O", 0.9356, 0.0061, 0.5392], ["O", 0.8834, 0.8605, 0.6015], ["O", 0.4428, 0.2797, 0.5291], ["O", 0.3892, 0.8756, 0.7206], ["Mg", 0.8352, 0.1161, 0.503], ["O", 0.7214, 0.5426, 0.9539], ["O", 0.8332, 0.8525, 0.6755], ["Mg", 0.8751, 0.8703, 0.4926], ["O", 0.5341, 0.1661, 0.8684], ["O", 0.6952, 0.8759, 0.5093], ["Si", 0.7881, 0.9348, 0.6329], ["Mg", 0.1393, 0.4413, 0.5008], ["O", 0.2067, 0.037, 0.9617], ["O", 0.4391, 0.9424, 0.9038], ["O", 0.0338, 0.1854, 0.7747], ["O", 0.5259, 0.256, 0.7593], ["O", 0.3608, 0.5198, 0.5901], ["O", 0.7621, 0.7449, 0.9002], ["Mg", 0.4829, 0.134, 0.5582], ["Mg", 0.1939, 0.3067, 0.9299], ["O", 0.6858, 0.9944, 0.8804], ["O", 0.6227, 0.4127, 0.5591], ["Mg", 0.332, 0.3731, 0.8579], ["O", 0.705, 0.1395, 0.8152], ["O", 0.5734, 0.1927, 0.6832], ["O", 0.6501, 0.5887, 0.6161], ["Mg", 0.7903, 0.6832, 0.643], ["Mg", 0.4971, 0.8666, 0.5975], ["O", 0.9236, 0.4596, 0.8835], ["O", 0.0703, 0.5973, 0.7382], ["O", 0.6292, 0.6341, 0.4376], ["Mg", 0.3171, 0.9977, 0.6827], ["Si", 0.0758, 0.108, 0.7333], ["Mg", 0.5876, 0.5891, 0.913], ["Mg", 0.1612, 0.6365, 0.9243], ["Si", 0.9852, 0.8934, 0.5658], ["O", 0.9736, 0.1718, 0.8583], ["O", 0.977, 0.7738, 0.5339], ["O", 0.8743, 0.8637, 0.9851], ["O", 0.9484, 0.968, 0.8189], ["O", 0.0527, 0.5413, 0.4607], ["Mg", 0.2016, 0.3084, 0.6852], ["O", 0.9429, 0.5956, 0.6253], ["O", 0.8842, 0.6775, 0.8343], ["Mg", 0.3498, 0.0952, 0.8653], ["Mg", 0.6159, 0.3032, 0.5059], ["Si", 0.4082, 0.7973, 0.911], ["O", 0.1631, 0.4564, 0.6547], ["O", 0.3728, 0.3601, 0.9889], ["Mg", 0.5805, 0.5279, 0.6699], ["Si", 0.6325, 0.2523, 0.7247], ["O", 0.4251, 0.9853, 0.8146], ["O", 0.3819, 0.8756, 0.4319], ["Mg", 0.3793, 0.3891, 0.4893], ["O", 0.868, 0.8005, 0.7529], ["O", 0.9814, 0.9496, 0.901], ["Si", 0.7479, 0.7098, 0.8514], ["O", 0.7441, 0.235, 0.8951], ["Mg", 0.8733, 0.1664, 0.6858], ["O", 0.4762, 0.4627, 0.8875], ["Mg", 0.3007, 0.9315, 0.7744], ["Si", 0.2405, 0.81, 0.6037], ["Mg", 0.4904, 0.5711, 0.8363], ["O", 0.1235, 0.8891, 0.5858], ["O", 0.817, 0.0744, 0.6407], ["O", 0.7082, 0.9979, 0.96], ["O", 0.4702, 0.207, 0.6101], ["O", 0.0533, 0.2035, 0.6954], ["Mg", 0.5465, 0.8916, 0.8466], ["O", 0.4922, 0.9607, 0.5464], ["Si", 0.7776, 0.4883, 0.724], ["Mg", 0.8575, 0.1038, 0.7863], ["O", 0.2313, 0.3212, 0.4666], ["Mg", 0.1378, 0.2147, 0.8291], ["O", 0.7638, 0.1885, 0.7341], ["O", 0.6775, 0.5747, 0.8536], ["O", 0.2621, 0.7831, 0.9187], ["O", 0.6555, 0.8775, 0.624], ["Mg", 0.0958, 0.6744, 0.5008], ["O", 0.1996, 0.7647, 0.4674], ["O", 0.0066, 0.6848, 0.9544], ["O", 0.448, 0.3962, 0.6578], ["O", 0.7498, 0.2428, 0.4682], ["Mg", 0.3215, 0.554, 0.6504], ["O", 0.6593, 0.1164, 0.5281], ["O", 0.1208, 0.6002, 0.8683], ["O", 0.4918, 0.7299, 0.9499], ["O", 0.5227, 0.6946, 0.7553], ["Mg", 0.8104, 0.9129, 0.9174], ["O", 0.3071, 0.5433, 0.5124], ["O", 0.8665, 0.3776, 0.9861], ["Mg", 0.912, 0.2798, 0.9025], ["Mg", 0.835, 0.5006, 0.8248], ["O", 0.1653, 0.0329, 0.8598], ["O", 0.1473, 0.8054, 0.779], ["Mg", 0.0161, 0.5373, 0.6796], ["Si", 0.4552, 0.2447, 0.6574], ["O", 0.2813, 0.6718, 0.7308], ["Mg", 0.228, 0.5318, 0.7699], ["Si", 0.9277, 0.8668, 0.7139], ["O", 0.3353, 0.9026, 0.6277], ["O", 0.5395, 0.0202, 0.4667], ["Mg", 0.7016, 0.7125, 0.7622], ["Mg", 0.87, 0.6036, 0.921], ["O", 0.7627, 0.5296, 0.7711], ["Si", 0.0114, 0.0277, 0.8594], ["O", 0.4525, 0.6554, 0.6777]]}, "structure_after_r2scan": {"lattice_angstrom": [[10.88, 0.0, 0.0], [0.0, 10.88, 0.0], [0.0, 0.0, 32.442]], "sites_fractional": [["Si", 0.0064, 0.0366, 0.4174], ["Si", 0.2112, 0.2415, 0.4224], ["Si", 0.9916, 0.4915, 0.416], ["Si", 0.2651, 0.7833, 0.4229], ["Si", 0.484, 0.9794, 0.4214], ["Si", 0.7838, 0.2862, 0.4188], ["Si", 0.5387, 0.5181, 0.4203], ["Si", 0.7452, 0.7234, 0.4145], ["Si", 0.1262, 0.3781, 0.3749], ["Si", 0.3737, 0.1335, 0.3842], ["Si", 0.1234, 0.8854, 0.3798], ["Si", 0.374, 0.6259, 0.3844], ["Si", 0.6349, 0.381, 0.3763], ["Si", 0.8739, 0.1386, 0.3744], ["Si", 0.6303, 0.8774, 0.3793], ["Si", 0.882, 0.6235, 0.3726], ["Si", 0.0024, 0.2549, 0.3329], ["Si", 0.2525, 0.0067, 0.3373], ["Si", 0.0061, 0.7578, 0.3353], ["Si", 0.2568, 0.5046, 0.3366], ["Si", 0.5001, 0.2514, 0.3379], ["Si", 0.7509, 0.0025, 0.3358], ["Si", 0.5, 0.7486, 0.3378], ["Si", 0.754, 0.501, 0.3326], ["Si", 0.125, 0.125, 0.2934], ["Si", 0.375, 0.375, 0.2934], ["Si", 0.125, 0.625, 0.2934], ["Si", 0.375, 0.875, 0.2934], ["Si", 0.625, 0.125, 0.2934], ["Si", 0.875, 0.375, 0.2934], ["Si", 0.625, 0.625, 0.2934], ["Si", 0.875, 0.875, 0.2934], ["Si", 0.0, 0.0, 0.2515], ["Si", 0.25, 0.25, 0.2515], ["Si", 0.0, 0.5, 0.2515], ["Si", 0.25, 0.75, 0.2515], ["Si", 0.5, 0.0, 0.2515], ["Si", 0.75, 0.25, 0.2515], ["Si", 0.5, 0.5, 0.2515], ["Si", 0.75, 0.75, 0.2515], ["Si", 0.125, 0.375, 0.2096], ["Si", 0.375, 0.125, 0.2096], ["Si", 0.125, 0.875, 0.2096], ["Si", 0.375, 0.625, 0.2096], ["Si", 0.625, 0.375, 0.2096], ["Si", 0.875, 0.125, 0.2096], ["Si", 0.625, 0.875, 0.2096], ["Si", 0.875, 0.625, 0.2096], ["Si", 0.0, 0.25, 0.1677], ["Si", 0.25, 0.0, 0.1677], ["Si", 0.0, 0.75, 0.1677], ["Si", 0.25, 0.5, 0.1677], ["Si", 0.5, 0.25, 0.1677], ["Si", 0.75, 0.0, 0.1677], ["Si", 0.5, 0.75, 0.1677], ["Si", 0.75, 0.5, 0.1677], ["Si", 0.125, 0.125, 0.1258], ["Si", 0.375, 0.375, 0.1258], ["Si", 0.125, 0.625, 0.1258], ["Si", 0.375, 0.875, 0.1258], ["Si", 0.625, 0.125, 0.1258], ["Si", 0.875, 0.375, 0.1258], ["Si", 0.625, 0.625, 0.1258], ["Si", 0.875, 0.875, 0.1258], ["Si", 0.0017, 0.9994, 0.082], ["Si", 0.2466, 0.25, 0.0846], ["Si", 0.0007, 0.5001, 0.0834], ["Si", 0.2476, 0.7469, 0.0827], ["Si", 0.5019, 0.9979, 0.0841], ["Si", 0.7508, 0.2476, 0.0823], ["Si", 0.5, 0.5015, 0.0826], ["Si", 0.75, 0.745, 0.0846], ["Si", 0.1211, 0.3708, 0.0411], ["Si", 0.3706, 0.122, 0.0447], ["Si", 0.1212, 0.8666, 0.0393], ["Si", 0.3693, 0.6204, 0.0388], ["Si", 0.6211, 0.3719, 0.0408], ["Si", 0.8772, 0.1237, 0.0383], ["Si", 0.6232, 0.8644, 0.0426], ["Si", 0.8692, 0.619, 0.0416], ["Si", 0.9754, 0.277, 0.9958], ["Si", 0.2635, 0.9859, 0.0023], ["Si", 0.9735, 0.7555, 0.9979], ["Si", 0.2675, 0.4666, 0.9988], ["Si", 0.4772, 0.2579, 0.0026], ["Si", 0.7695, 0.9667, 0.0034], ["Si", 0.4691, 0.7733, 0.9997], ["Si", 0.7596, 0.4802, 0.9985], ["O", 0.6601, 0.4017, 0.7101], ["Si", 0.1431, 0.732, 0.7351], ["Si", 0.6005, 0.9881, 0.5113], ["O", 0.5292, 0.6354, 0.5401], ["Mg", 0.51, 0.143, 0.8046], ["Mg", 0.4982, 0.2979, 0.9103], ["Mg", 0.1562, 0.9392, 0.9163], ["O", 0.2039, 0.6985, 0.6245], ["Mg", 0.4624, 0.3724, 0.5788], ["Si", 0.3769, 0.6139, 0.5479], ["O", 0.5303, 0.4337, 0.4619], ["O", 0.6722, 0.7965, 0.819], ["O", 0.0035, 0.4443, 0.8101], ["O", 0.5316, 0.2014, 0.9602], ["O", 0.8209, 0.7399, 0.4572], ["O", 0.759, 0.6161, 0.5405], ["O", 0.3167, 0.2225, 0.8167], ["O", 0.3629, 0.4814, 0.8056], ["O", 0.3293, 0.2416, 0.9015], ["Si", 0.4264, 0.74, 0.7156], ["O", 0.9058, 0.4303, 0.7117], ["O", 0.1118, 0.1339, 0.4347], ["Mg", 0.1111, 0.5547, 0.6029], ["Mg", 0.9776, 0.7984, 0.8027], ["O", 0.3277, 0.1893, 0.673], ["Si", 0.6808, 0.1377, 0.8638], ["Mg", 0.9195, 0.6313, 0.563], ["Si", 0.6447, 0.557, 0.5651], ["O", 0.7402, 0.611, 0.694], ["Mg", 0.0313, 0.3794, 0.7543], ["O", 0.3335, 0.7539, 0.5609], ["O", 0.2118, 0.3766, 0.7408], ["Mg", 0.5616, 0.0466, 0.9309], ["O", 0.0265, 0.2525, 0.9492], ["O", 0.2079, 0.488, 0.9532], ["O", 0.4674, 0.7268, 0.8717], ["O", 0.2034, 0.044, 0.7322], ["O", 0.0671, 0.8134, 0.7008], ["O", 0.9135, 0.0084, 0.4556], ["Si", 0.0522, 0.4742, 0.8572], ["O", 0.0706, 0.5478, 0.5441], ["Mg", 0.3597, 0.3257, 0.7709], ["O", 0.953, 0.0182, 0.7244], ["Mg", 0.6743, 0.7008, 0.495], ["O", 0.3804, 0.8919, 0.991], ["O", 0.143, 0.3601, 0.8692], ["O", 0.8886, 0.3895, 0.4295], ["O", 0.9444, 0.0188, 0.536], ["O", 0.9029, 0.8794, 0.6006], ["O", 0.4454, 0.2777, 0.5268], ["O", 0.3882, 0.8849, 0.7168], ["Mg", 0.836, 0.1191, 0.4998], ["O", 0.7186, 0.5419, 0.9543], ["O", 0.8402, 0.8576, 0.6741], ["Mg", 0.874, 0.8738, 0.4906], ["O", 0.531, 0.1662, 0.867], ["O", 0.6971, 0.878, 0.5077], ["Si", 0.7986, 0.9377, 0.6315], ["Mg", 0.1449, 0.4502, 0.4991], ["O", 0.2067, 0.0399, 0.9608], ["O", 0.4372, 0.9423, 0.9026], ["O", 0.0334, 0.1913, 0.773], ["O", 0.5246, 0.257, 0.7588], ["O", 0.3665, 0.5238, 0.5877], ["O", 0.7594, 0.7453, 0.9002], ["Mg", 0.4863, 0.1357, 0.5582], ["Mg", 0.1915, 0.3049, 0.9298], ["O", 0.6828, 0.995, 0.8804], ["O", 0.6269, 0.4139, 0.5558], ["Mg", 0.3292, 0.3735, 0.8573], ["O", 0.7041, 0.1388, 0.8145], ["O", 0.5702, 0.1998, 0.6823], ["O", 0.6464, 0.5873, 0.6138], ["Mg", 0.78, 0.6901, 0.6409], ["Mg", 0.5073, 0.864, 0.5976], ["O", 0.9211, 0.462, 0.8842], ["O", 0.0761, 0.6, 0.7382], ["O", 0.6292, 0.6363, 0.436], ["Mg", 0.3142, 0.0054, 0.6796], ["Si", 0.075, 0.1142, 0.7317], ["Mg", 0.5854, 0.5892, 0.9139], ["Mg", 0.1589, 0.6365, 0.9235], ["Si", 0.995, 0.9062, 0.5623], ["O", 0.9689, 0.1728, 0.8568], ["O", 0.9767, 0.784, 0.5319], ["O", 0.8731, 0.8649, 0.9844], ["O", 0.9504, 0.9695, 0.8174], ["O", 0.0516, 0.542, 0.4585], ["Mg", 0.1986, 0.3163, 0.6833], ["O", 0.9389, 0.6053, 0.6237], ["O", 0.8804, 0.6804, 0.8332], ["Mg", 0.3471, 0.0954, 0.8644], ["Mg", 0.6173, 0.3041, 0.5035], ["Si", 0.4048, 0.7979, 0.9107], ["O", 0.1602, 0.4662, 0.653], ["O", 0.3733, 0.3616, 0.9878], ["Mg", 0.5778, 0.534, 0.6688], ["Si", 0.6309, 0.257, 0.724], ["O", 0.4242, 0.9859, 0.8131], ["O", 0.3834, 0.8739, 0.4319], ["Mg", 0.3813, 0.386, 0.4867], ["O", 0.8698, 0.8028, 0.7517], ["O", 0.9771, 0.9509, 0.9001], ["Si", 0.7452, 0.7112, 0.8513], ["O", 0.7404, 0.237, 0.8939], ["Mg", 0.8707, 0.1698, 0.685], ["O", 0.4736, 0.4626, 0.888], ["Mg", 0.3009, 0.9372, 0.7722], ["Si", 0.2481, 0.8166, 0.5989], ["Mg", 0.4887, 0.5696, 0.8378], ["O", 0.1366, 0.8999, 0.5793], ["O", 0.8102, 0.0795, 0.6398], ["O", 0.7067, 0.9999, 0.9601], ["O", 0.4723, 0.2179, 0.6089], ["O", 0.0516, 0.2075, 0.6932], ["Mg", 0.5425, 0.8927, 0.8465], ["O", 0.4988, 0.9621, 0.5473], ["Si", 0.7752, 0.4945, 0.7231], ["Mg", 0.8592, 0.1091, 0.7867], ["O", 0.2308, 0.3223, 0.465], ["Mg", 0.1345, 0.2159, 0.8284], ["O", 0.7622, 0.1928, 0.7334], ["O", 0.6753, 0.5757, 0.8536], ["O", 0.2587, 0.7844, 0.9181], ["O", 0.6737, 0.8621, 0.6209], ["Mg", 0.0846, 0.6795, 0.4971], ["O", 0.1991, 0.7624, 0.4657], ["O", 0.0051, 0.6873, 0.9536], ["O", 0.4437, 0.4044, 0.6589], ["O", 0.7483, 0.243, 0.4656], ["Mg", 0.3209, 0.5612, 0.6472], ["O", 0.6625, 0.1181, 0.5269], ["O", 0.1185, 0.6008, 0.8669], ["O", 0.4889, 0.731, 0.9494], ["O", 0.5271, 0.7048, 0.7492], ["Mg", 0.8077, 0.9133, 0.918], ["O", 0.3119, 0.5408, 0.5103], ["O", 0.8661, 0.3789, 0.9852], ["Mg", 0.9079, 0.2808, 0.9023], ["Mg", 0.8299, 0.5035, 0.8241], ["O", 0.1622, 0.0349, 0.8598], ["O", 0.1515, 0.8089, 0.7775], ["Mg", 0.0119, 0.546, 0.6784], ["Si", 0.4531, 0.2537, 0.6564], ["O", 0.2854, 0.678, 0.7273], ["Mg", 0.2396, 0.5369, 0.7668], ["Si", 0.9308, 0.8702, 0.7132], ["O", 0.3421, 0.9072, 0.6241], ["O", 0.5381, 0.0212, 0.4666], ["Mg", 0.7019, 0.7186, 0.7618], ["Mg", 0.8668, 0.6039, 0.9222], ["O", 0.7602, 0.537, 0.7701], ["Si", 0.0087, 0.029, 0.8587], ["O", 0.4524, 0.6683, 0.6722]]}, "definitions": "The barrier for holes is the channel's valence edge less the insulator's, and that for electrons is the insulator's conduction edge less the channel's. By our own rule, the glass's valence edge passes over one filled level for every 20 anions, which in oxides usually puts it 0.2 to 0.7 eV under the highest, and with nitrogen can put it further. Its conduction edge passes over up to as many empty levels that are spread over fewer than ten atoms.", "run_times": ["r²SCAN and HSE06 on the channel's crystal in our DFT code (8 atoms): 26 s on 16 vCPUs (Intel Xeon).", "melt, quench and vibrations of the glass with PET-MAD, 6 runs (124 atoms): 2,793 to 3,827 s each on 4 vCPUs (AMD EPYC).", "r²SCAN relaxation of the glass in our DFT code, 6 runs (124 atoms): 147 to 289 s each on 16 vCPUs (AMD EPYC, Intel Xeon).", "levels of the glass in our DFT code, once with HSE06 and twice with dielectric-dependent PBE0, 6 runs (124 atoms): 283 to 440 s each on 16 vCPUs (AMD EPYC, Intel Xeon).", "melt and quench of the insulator on the channel with PET-MAD, 10 runs (242 atoms): 721 to 1,336 s each on 16 vCPUs (AMD EPYC, Intel Xeon).", "r²SCAN relaxation of the stack in our DFT code, 10 runs (242 atoms): 90 to 285 s each on 16 vCPUs (AMD EPYC, Intel Xeon)."]}